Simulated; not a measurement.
{"formula": "C20H36N4O10", "space_group": "P-1", "property": "relaxed structure and formation energy", "method": {"name": "r²SCAN+rVV10", "program": "dft", "known_error": "On molecular and organic crystals with hydrogen in our tests, none with a Hubbard U, it put 14 formation energies 0.1 eV per atom below their measured enthalpies, and made volumes 5% too small, on average. Its competing phases and elements may have used any of our builds. Put on one zero, their energies agreed within 0.13 meV per atom in nine of ten, but about one magnetic run in fifty ended in another state."}, "notes": ["The hull is built from a list of measured and predicted phases of these elements, in the same method. Most of those were relaxed by a learned potential and then loosely by DFT, which in a few left the potential's cell as it was.", "The formation energy leaves out zero-point energy, which matters with so much hydrogen, and in our tests those of compounds rich in N–H bonds lay 0.06 to 0.19 eV per atom below their measured enthalpies.", "An organic compound can lie far above the hull and still keep, since its bonds change only over high barriers.", "The groups are judged by their atoms' distances, and leave out bonds to metals.", "A label such as C1 counts that element's sites, in the structure's order.", "The formation energy is relative to graphite, H₂ molecules, O₂ molecules and N₂ molecules.", "Our list of phases has no other structure of this formula, so none was compared.", "The gap in r²SCAN+rVV10 is typically 20 to 30% too narrow, by our tests."], "values": {"formation_energy_eV_per_atom": -0.454, "energy_above_hull_meV_per_atom": 108, "cohesive_energy_eV_per_atom": 4.54, "band_gap_eV": 5.08, "gap_is_direct": false, "least_direct_gap_eV": 5.14, "density_g_per_cm3": 1.42, "volume_Å3_per_atom": 8.22, "magnetic_order": "none", "covalent_groups_of_non_metals_per_formula_unit": {"C6H8O4": 1, "C6H10O4": 1, "C4H7N2": 2, "H2O": 2}, "dimensions_of_bonding": 1, "is_polar": false, "nearest_neighbours_Å": {"H–O": 0.96, "H–N": 1.04, "C–H": 1.07, "C–O": 1.23, "C–N": 1.34}, "neighbours": {"C1, C2, C8 and C10": "2 H at 1.09 to 1.10 Å (105 to 107° apart) and 2 C at 1.50 to 1.52 Å (C–C–C 111 to 116°)", "C3 and C7": "2 O at 1.23 to 1.31 Å (121° apart) and 1 C at 1.50 to 1.51 Å", "C4": "3 H at 1.09 Å and 1 C at 1.48 Å", "C5 and C9": "1 H at 1.07 to 1.08 Å, 1 C at 1.36 Å and 1 N at 1.37 to 1.38 Å (C–C–N 106 to 107°)", "C6": "2 N at 1.34 Å (107° apart) and 1 C at 1.48 Å", "H1, H2, H4, H5, H7, H8, H9, H10, H11, H14, H15, H16 and H17": "1 C at 1.07 to 1.10 Å", "H3 and H18": "1 N at 1.04 to 1.06 Å, facing 1 O at 1.66 to 1.69 Å (N–H···O 168 to 174°)", "H6": "2 O at 1.09 and 1.36 Å (174° apart)", "H12": "1 O at 0.98 Å, facing 1 O at 1.79 Å (O–H···O 172°)", "H13": "1 O at 0.96 Å, facing 1 O at 2.36 Å (O–H···O 113°)", "O1": "1 H at 1.09 Å and 1 C at 1.31 Å", "O2 and O5": "1 C at 1.23 to 1.26 Å", "O3": "2 H at 0.96 and 0.98 Å (106° apart)", "O4": "1 C at 1.27 Å and 1 H at 1.36 Å", "N1 and N2": "1 H at 1.04 to 1.06 Å and 2 C at 1.34 to 1.38 Å (C–N–C 110°)"}, "lowest_mixture_of_other_formulas": [{"formula": "NH3·H2O", "space_group": "Pbca", "share_of_atoms": 0.4, "formation_energy_eV_per_atom": -0.675}, {"formula": "C", "share_of_atoms": 0.271}, {"formula": "H2O", "space_group": "R-3", "share_of_atoms": 0.257, "formation_energy_eV_per_atom": -1.067, "structure_is_from": "the Materials Project"}, {"formula": "CH4", "space_group": "I-43m", "share_of_atoms": 0.071, "formation_energy_eV_per_atom": -0.258, "structure_is_from": "the Materials Project"}], "energy_above_that_mixture_meV_per_atom": 108}, "structure": {"cell": {"a": 4.744, "b": 7.971, "c": 16.291, "alpha": 96.8, "beta": 96.04, "gamma": 107.94}, "sites": [["C", "2i", 0.0657, 0.4412, 0.4732], ["C", "2i", 0.1321, 0.5091, 0.3918], ["C", "2i", 0.1988, 0.6861, 0.134], ["C", "2i", 0.2014, 0.0745, 0.691], ["C", "2i", 0.2358, 0.8836, 0.8836], ["C", "2i", 0.244, 0.9775, 0.7606], ["C", "2i", 0.2755, 0.4052, 0.3358], ["C", "2i", 0.3622, 0.5635, 0.102], ["C", "2i", 0.3784, 0.7938, 0.8361], ["C", "2i", 0.4344, 0.5728, 0.0141], ["H", "2i", -0.036, 0.0547, 0.6731], ["H", "2i", 0.0726, 0.487, 0.6451], ["H", "2i", 0.0396, 0.0826, 0.8556], ["H", "2i", 0.0903, 0.6959, 0.5398], ["H", "2i", 0.1902, 0.8784, 0.9469], ["H", "2i", 0.2001, 0.5736, 0.2365], ["H", "2i", 0.2709, 0.4357, 0.5085], ["H", "2i", 0.2223, 0.4282, 0.1069], ["H", "2i", 0.3159, 0.218, 0.7089], ["H", "2i", 0.2314, 0.5581, 0.9714], ["H", "2i", 0.2846, 0.6475, 0.4049], ["H", "2i", 0.3307, 0.1834, 0.4537], ["H", "2i", 0.2712, 0.9995, 0.483], ["H", "2i", 0.2881, 0.0272, 0.6369], ["H", "2i", 0.4068, 0.2959, 0.9887], ["H", "2i", 0.4768, 0.6927, 0.8475], ["H", "2i", 0.4341, 0.4102, 0.8531], ["H", "2i", 0.4769, 0.8056, 0.7112], ["O", "2i", 0.1233, 0.6728, 0.2084], ["O", "2i", 0.1343, 0.7925, 0.0925], ["O", "2i", 0.3397, 0.1261, 0.5033], ["O", "2i", 0.3123, 0.4483, 0.2639], ["O", "2i", 0.3598, 0.282, 0.3602], ["N", "2i", 0.154, -0.0036, 0.8353], ["N", "2i", 0.3813, 0.8541, 0.7606]], "relaxed_in": "r²SCAN+rVV10", "before_relaxation": {"source": "a measured one from the Crystallography Open Database", "space_group": "P-1", "cell": {"a": 4.863, "b": 7.998, "c": 16.526, "alpha": 96.95, "beta": 94.47, "gamma": 107.38}, "sites": [["C", "2i", 0.0643, 0.4405, 0.4729], ["C", "2i", 0.1429, 0.513, 0.3939], ["C", "2i", 0.1964, 0.6808, 0.1357], ["C", "2i", 0.2221, 0.0795, 0.6928], ["C", "2i", 0.2328, 0.8878, 0.8823], ["C", "2i", 0.2541, 0.9818, 0.7615], ["C", "2i", 0.2807, 0.4057, 0.3376], ["C", "2i", 0.3588, 0.5586, 0.1018], ["C", "2i", 0.3726, 0.7968, 0.8361], ["C", "2i", 0.4331, 0.5717, 0.015], ["H", "2i", 0.0264, 0.0278, 0.6632], ["H", "2i", 0.0355, 0.4799, 0.6367], ["H", "2i", 0.0665, 0.077, 0.85], ["H", "2i", 0.078, 0.6798, 0.5407], ["H", "2i", 0.1922, 0.8757, 0.937], ["H", "2i", 0.1982, 0.5969, 0.2298], ["H", "2i", 0.2404, 0.4306, 0.5037], ["H", "2i", 0.2406, 0.435, 0.1037], ["H", "2i", 0.2533, 0.2042, 0.7145], ["H", "2i", 0.255, 0.5581, 0.978], ["H", "2i", 0.2785, 0.6351, 0.4084], ["H", "2i", 0.309, 0.151, 0.4574], ["H", "2i", 0.325, 0.99, 0.473], ["H", "2i", 0.3656, 0.0714, 0.6553], ["H", "2i", 0.4281, 0.3099, 0.9867], ["H", "2i", 0.4491, 0.7078, 0.852], ["H", "2i", 0.4584, 0.4168, 0.8615], ["H", "2i", 0.4641, 0.819, 0.7201], ["O", "2i", 0.1259, 0.6679, 0.2095], ["O", "2i", 0.1304, 0.7856, 0.095], ["O", "2i", 0.2898, 0.0793, 0.4913], ["O", "2i", 0.311, 0.4453, 0.2654], ["O", "2i", 0.3634, 0.2844, 0.3615], ["N", "2i", 0.1602, 0.0022, 0.8346], ["N", "2i", 0.3838, 0.8571, 0.7614]]}}, "measured": ["The calculation began from the structure of COD 1519997 (Crystal Structure Report Archive 521, 2008)."], "notes_on_the_results": {"notes": ["DFT reaches this structure both by itself and after a learned potential has taken the relaxation's first steps. No distortion of lower symmetry was looked for, except any that an order of spins or orbitals brings, so the crystal may be unstable against one.", "The strongest bonds, judged by their lengths, form chains and separate C₄H₇N₂ and H₂O groups, and the shortest contact between those is H–O at 1.66 Å. Between atoms other than H it is O–N at 2.72 Å.", "No moments survive from a start with parallel spins.", "The band gap is indirect, from the zone-boundary point k = (0, 0.5, 0) to the zone-boundary point k = (0.5, 0, −0.5). The least direct gap lies at the zone-boundary point k = (0.5, 0, 0). Here k is in the reciprocal axes of the conventional cell."]}, "run_times": {"relaxation_and_ground_state": ["The learned potential PET-MAD, first guess at the structure, which DFT may not use (70 atoms): 57 s on 4 vCPUs (AMD EPYC).", "r²SCAN+rVV10 single point, 2 runs (70 atoms, 20 k-points, spin-polarised): 14 to 19 s each on 16 vCPUs.", "r²SCAN+rVV10 relaxation, 4 runs (70 atoms): from 10 s (24 k-points, 2 steps) to 32 s (80 k-points, 2 steps) on 16 vCPUs, summing to 97 s.", "r²SCAN+rVV10 single point with band energies, 2 runs (70 atoms, 24 k-points): 15 s (bands at 36 k-points) and 99 s (bands at 84 k-points) on 16 vCPUs.", "Together these used 69 vCPU-minutes."]}}